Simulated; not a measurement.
{"series": "Capture at the levels of Ge_Zr in monoclinic ZrO₂", "what_changes": "the charge", "about": "These values are gathered from the members' own records, and the series may have further members that aren't given here. A pair of members is compared in the methods that have both. The methods disagree on it if two put it in opposite orders, each by more than any stated margin, and it's otherwise too close to tell if one is within that margin. Signs are counted likewise. A percentage is null where the mean size is within the margin. Agreement between methods doesn't show that they're right.", "quantities": [{"quantity": "the level above the valence band, in eV", "methods_and_checks": ["DFT, in supercells of 120 to 224 sites, with the screened hybrid HSE06, r²SCAN with 1/ε∞ of exact exchange (DD-r²SCAN), the middle-range hybrid HISS and plain r²SCAN. Each has its own band edges and its own curves, along the line between the two charges' minima. A small v is a vacancy. HSE06's levels passed their lab check, missing 55 measured ones, mostly in Si, Ge and GaN, by 0.13 eV on average (10% of the gap), while HISS's and r²SCAN's failed it. HSE06's differences within a host missed by 0.14 eV, nearly their own mean size, its only three in oxides were about 0.4 eV too shallow, and no gate oxide or silicon nitride was checked."], "members": [{"member": "(+1/0)", "note": "Its own record has further notes.", "HSE06": 0.62, "DD-r²SCAN": 1.03, "HISS": 1.09, "r²SCAN": 0.05}, {"member": "(0/-1)", "note": "-1 is never the stable charge.", "HSE06": 4.0, "DD-r²SCAN": 4.38, "HISS": 4.6, "r²SCAN": 3.24}, {"member": "(-1/-2)", "note": "-1 is never the stable charge.", "HSE06": 3.5, "DD-r²SCAN": 4.0, "HISS": 4.17, "r²SCAN": 2.83}], "agreement": {"margin": 0.03, "all methods": {"on_each_member's_sign": {"agree": 3, "disagree": 0}, "on_each_pair's_order": {"agree": 3, "disagree": 0}}, "DD-r²SCAN against HSE06": {"on_each_member's_sign": {"agree": 3, "disagree": 0}, "on_each_pair's_order": {"agree": 3, "disagree": 0}, "mean_difference": 0.43, "mean_absolute_difference_as_percent_of_the_mean_size": 15.9, "mean_absolute_difference_in_changes_between_members_as_percent_of_their_mean_size": 3.6}, "HISS against HSE06": {"on_each_member's_sign": {"agree": 3, "disagree": 0}, "on_each_pair's_order": {"agree": 3, "disagree": 0}, "mean_difference": 0.58, "mean_absolute_difference_as_percent_of_the_mean_size": 21.4, "mean_absolute_difference_in_changes_between_members_as_percent_of_their_mean_size": 5.9}, "r²SCAN against HSE06": {"on_each_member's_sign": {"agree": 3, "disagree": 0}, "on_each_pair's_order": {"agree": 3, "disagree": 0}, "mean_difference": -0.667, "mean_absolute_difference_as_percent_of_the_mean_size": 24.6, "mean_absolute_difference_in_changes_between_members_as_percent_of_their_mean_size": 5.6}}}, {"quantity": "the mean of the two charges' relaxation energies, in eV", "methods_and_checks": ["DFT, in supercells of 120 to 224 sites, with the screened hybrid HSE06, r²SCAN with 1/ε∞ of exact exchange (DD-r²SCAN), the middle-range hybrid HISS and plain r²SCAN. Each has its own band edges and its own curves, along the line between the two charges' minima. A small v is a vacancy. These missed their lab check: 20 in HSE06, mostly in GaN, were too large by 0.17 eV on average (53% of their mean), as an offset and not a factor, though changes within a host were good to 28%."], "members": [{"member": "(+1/0)", "note": "Its own record has further notes. HSE06's, DD-r²SCAN's and r²SCAN's rest on an extended curve.", "HSE06": 1.13, "DD-r²SCAN": 1.22, "HISS": 1.34}, {"member": "(0/-1)", "note": "-1 is never the stable charge. HSE06's, DD-r²SCAN's, HISS's and r²SCAN's rest on an extended curve.", "HSE06": 1.8, "DD-r²SCAN": 1.96, "HISS": 2.13, "r²SCAN": 1.57}, {"member": "(-1/-2)", "note": "-1 is never the stable charge.", "HSE06": 1.14, "DD-r²SCAN": 1.18, "HISS": 1.27, "r²SCAN": 1.02}]}, {"quantity": "the classical barrier to capturing an electron, in eV, where the level is in the gap and the curves give one under 2.5", "methods_and_checks": ["DFT, in supercells of 120 to 224 sites, with the screened hybrid HSE06, r²SCAN with 1/ε∞ of exact exchange (DD-r²SCAN), the middle-range hybrid HISS and plain r²SCAN. Each has its own band edges and its own curves, along the line between the two charges' minima. A small v is a vacancy. These missed their lab check: half of 16 in HSE06 were 0.12 to 2.3 eV where the measured activation energy is under 0.09, so a high one doesn't show that the real capture is slow."], "members": [{"member": "(+1/0)", "note": "Its own record has further notes."}, {"member": "(0/-1)", "note": "-1 is never the stable charge. HSE06's, DD-r²SCAN's, HISS's and r²SCAN's rest on an extended curve.", "HSE06": 0.04, "DD-r²SCAN": 0.01, "HISS": 0.07, "r²SCAN": 0.08}, {"member": "(-1/-2)", "note": "-1 is never the stable charge.", "r²SCAN": 0.04}]}, {"quantity": "the classical barrier to capturing a hole, in eV, where the level is in the gap and the curves give one under 2.5", "methods_and_checks": ["DFT, in supercells of 120 to 224 sites, with the screened hybrid HSE06, r²SCAN with 1/ε∞ of exact exchange (DD-r²SCAN), the middle-range hybrid HISS and plain r²SCAN. Each has its own band edges and its own curves, along the line between the two charges' minima. A small v is a vacancy. These missed their lab check: half of 16 in HSE06 were 0.12 to 2.3 eV where the measured activation energy is under 0.09, so a high one doesn't show that the real capture is slow."], "members": [{"member": "(+1/0)", "note": "Its own record has further notes. HSE06's, DD-r²SCAN's and r²SCAN's rest on an extended curve.", "HSE06": 0.05, "DD-r²SCAN": 0.0, "HISS": 0.01}, {"member": "(0/-1)", "note": "-1 is never the stable charge."}, {"member": "(-1/-2)", "note": "-1 is never the stable charge."}]}]}